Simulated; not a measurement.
{"formula": "U2Co3Ge", "space_group": "P6_3/mmc", "property": "Bader charges", "method": {"name": "r²SCAN, with Bader's analysis of the density", "program": "our DFT code", "known_error": "In our tests on over 100 crystals, our DFT code's and VASP's mean charges of an element differed by 0.01 e in the median, and by about 0.3 e at most, in perchlorates, where our DFT code's match a calculation with all the electrons."}, "notes": ["A Bader charge is not an oxidation state: in a salt it's usually smaller, and in an alloy it also counts how the atoms share the space.", "Our own script averages the atoms' charges, and gives any maximum of the density on a bond between two like atoms of a non-metal or metalloid to those atoms.", "Electrons between the atoms, as in an electride, count as an atom's unless the density has a maximum there.", "The values leave out spin–orbit coupling.", "The remaining notes are on the crystal's structure and ground state.", "A partly filled 5f shell has several states in r²SCAN, and a calculation can end in one that is up to 0.1 eV per atom above the lowest, with another gap and another ranking of the magnetic orders. In our tests, r²SCAN's volumes for metals with moments on uranium ran from 4% too small to 7% too large.", "DFT can miss strong correlation in the 5f bands of uranium, so the real states at the Fermi level may be quite different.", "r²SCAN can give a metal moments that are too large, or that the real one lacks, and can choose the wrong order."], "caution": "The crystal's structure or ground state is in some doubt; see the notes after the results.", "structure": {"cell": {"a": 5.196, "c": 7.469}, "sites": [["U", "4f", "1/3", "2/3", 0.0751], ["Co", "6h", 0.8289, 0.6578, 0.25], ["Ge", "2a", 0, 0, 0]], "relaxed_in": "r²SCAN", "starting_structure": "a calculated one from the Materials Project"}, "values": {"mean_charges_e": {"U": 0.91, "Co": -0.47, "Ge": -0.41}, "mean_basin_volumes_Å3": {"U": 18.2, "Co": 12.2, "Ge": 14.2}}, "ground_state": {"method": "r²SCAN", "program": "our DFT code", "energy_above_hull_meV_per_atom": 0, "magnetic_order": "antiferromagnetic", "kind_of_order_is_decided_in_this_method": false}, "notes_on_the_results": {"notes": ["The remaining notes are on the crystal's structure and ground state.", "The ground state's moments on uranium are the spins alone, without the orbital moments that spin–orbit coupling brings. The real moments on uranium, and their order, may be quite different, and in many such metals they vanish.", "The magnetic order is undecided, since the lowest states are too close to rank with confidence.", "Against the structure on which the magnetic orders were first compared, the lowest one's relaxation strains the crystal by up to 1.1% and shifts atoms by up to 0.08 Å."]}, "run_times": {"this_property": ["Our DFT code, r²SCAN single point with Bader charges (12 atoms, 700 k-points, spin-polarised): 2.2 min on 16 vCPUs (AMD EPYC)."]}}